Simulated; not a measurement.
{"formula": "TlHgInI2", "space_group": "P2_1/m", "property": "orbital make-up of the electronic states", "method": {"name": "r²SCAN+rVV10, with Löwdin's projections of the states", "program": "our DFT code", "known_error": "In our tests on 61 crystals, our DFT code and VASP agreed within 0.05 eV on a centre and 1 point on a share nine times in ten, but another choice of orbitals often changes a share by 10 to 60% of itself, and typically moves a centre by 0.1 eV, or by 0.3 for an early metal's d and 0.7 for a metal's p."}, "notes": ["Our DFT code projects the states on free atoms' orbitals, made orthogonal by Löwdin's method, and our own script averages over energy, so counts and shares are approximate.", "A shell's centre is the mean energy of the middle 80% of its filled states, over all its element's atoms, and its marks are the means around their 10% and 90% points. Its count includes its share of the bonds, so a formally empty shell has one too.", "Energies are from the valence-band top, and states are counted down to −17 eV. A shell may have gaps between its marks, so its centre is a mean and needn't be a level. Weight in a distant band can pull a mark far out, and the centre too.", "The shares of the highest filled and the lowest empty state are means over any states that are degenerate with them. Those within 0.3 eV can differ, since a flatter band nearby can outweigh that state.", "The rest of the states lies in shells that aren't named, such as most elements' outer s, or in no orbital, as between the atoms. Most metals' empty p shells aren't projected on, so their neighbours' counts and shares take in part of that weight.", "These states are calculated without spin–orbit coupling, which would split Hg 5d, I 5p, In 5p and Tl 6p.", "The remaining notes are on the crystal's structure and ground state.", "Without spin–orbit coupling, the gap in r²SCAN+rVV10 of a halide of Tl or Pb is typically about 10% too narrow.", "With spin–orbit coupling a gap in r²SCAN+rVV10 is usually too narrow, so it needn't be nearer the real one than the gap without."], "caution": "The crystal's structure or ground state is in some doubt; see the notes after the results.", "structure": {"cell": {"a": 8.931, "b": 4.965, "c": 8.602, "beta": 112.62}, "sites": [["Tl", "2e", 0.1319, 0.25, 0.1237], ["Hg", "2e", 0.4937, 0.25, 0.3825], ["In", "2e", 0.2974, 0.25, 0.6996], ["I", "2e", 0.698, 0.25, 0.0436], ["I", "2e", 0.9037, 0.25, 0.6289]], "relaxed_in": "r²SCAN+rVV10", "starting_structure": "a calculated one from the Alexandria database"}, "values": {"filled_shells": {"Tl 6s": {"electrons_per_atom": 1.9, "centre_eV": -4.68, "lower_mark_eV": -6.4, "upper_mark_eV": -1.0}, "Tl 6p": {"electrons_per_atom": 1.2, "centre_eV": null, "lower_mark_eV": null, "upper_mark_eV": -1.0}, "Hg 5d": {"electrons_per_atom": 10.0, "centre_eV": -6.08, "lower_mark_eV": -6.5, "upper_mark_eV": -5.6}, "In 5s": {"electrons_per_atom": 1.9, "centre_eV": -2.98, "lower_mark_eV": -5.5, "upper_mark_eV": -0.3}, "In 5p": {"electrons_per_atom": 1.2, "centre_eV": null, "lower_mark_eV": null, "upper_mark_eV": -1.2}, "I 5p": {"electrons_per_atom": 5.2, "centre_eV": -1.99, "lower_mark_eV": -4.1, "upper_mark_eV": -0.8}}, "shares_within_0.3_eV_of_the_valence_band_top_percent": {"I 5p": 38, "In 5s": 29, "Tl 6s": 6, "Tl 6p": 5, "In 5p": 2, "Hg 5d": 1, "the rest": 20}, "shares_within_0.3_eV_of_the_conduction_band_bottom_percent": {"In 5p": 41, "Tl 6p": 23, "I 5p": 7, "In 5s": 2, "the rest": 27}, "shares_of_the_highest_filled_state_percent": {"In 5s": 36, "I 5p": 26, "Tl 6s": 8, "Tl 6p": 3, "In 5p": 1, "Hg 5d": 1, "the rest": 26}, "shares_of_the_lowest_empty_state_percent": {"In 5p": 41, "Tl 6p": 22, "I 5p": 7, "In 5s": 2, "the rest": 28}}, "ground_state": {"method": "r²SCAN+rVV10", "program": "our DFT code", "energy_above_hull_meV_per_atom": 43, "magnetic_order": "none"}, "notes_on_the_results": {"notes": ["Part of Tl 6p lies far down, among the s bands, which pull its lower mark down to −11.5 eV, and can pull its centre too, which comes out at −3.75 eV, so neither is given as a value.", "Part of In 5p lies far down, among the s bands, which pull its lower mark down to −11.3 eV, and can pull its centre too, which comes out at −3.58 eV, so neither is given as a value.", "The remaining notes are on the crystal's structure and ground state.", "The crystal's relaxation moved far from the starting structure."]}, "run_times": {"this_property": ["Our DFT code, r²SCAN+rVV10 single point with density of states (10 atoms, 60 k-points, 539-point k-mesh for the density of states): 50 s on 16 vCPUs (Intel Xeon)."]}}